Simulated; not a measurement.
{"step": "CH2OH* → HCHO* + H*", "face": "Co(0001)", "about": "Part of a network of reactions for the thermal atomic layer deposition of Co on itself. The slab was cut from the crystal at rev-vdW-DF2's lattice (a = 2.478, c = 4.003 Å), and is 6.0 Å thick, with its lowest 50% of atoms held. It's a magnet in rev-vdW-DF2, with up to 1.7 μB on an atom, and the learned potentials that proposed its structures take no spin. In rev-vdW-DF2's tests of this slab with Cl, CO and an adatom, a finer k-mesh than the energies' moved an energy of adsorption by up to 0.02 eV (1.2%), a wider cell (where the site was the same) by 0.01 eV (0.7%), and more held layers by 0.02 eV (0.9%), where the percentages are of those energies' mean size. r²SCAN+rVV10 makes the clean slab a stronger magnet than rev-vdW-DF2 does (1.80 μB an atom against 1.67), and can stand apart on it: counted from CH₄ and H₂, it puts a C atom 0.67 eV higher, against at most 0.13 on the pure metals without spin.", "method": "Plane-wave PAW DFT in our DFT code. rev-vdW-DF2 made the structures and vibrations, from starts that learned potentials proposed, and r²SCAN+rVV10, optB88-vdW and RPBE are single points on those structures. optB88-vdW is close kin to rev-vdW-DF2, so their agreement shows little, and RPBE has no dispersion, so it binds large fragments too weakly. A star marks what is adsorbed. Each fragment is alone in its cell on a clean face, where a film that grows is crowded and rough. Energies are electronic, with no zero-point energy unless they say so. The slab is Co64, with its lowest 32 atoms held, in a cell of 0.85 nm² by 22.5 Å, with a dipole correction. Its k-mesh is 2×2 shifted for structures and 3×3 shifted for energies, which are extrapolated from a Gaussian smearing of 0.2 eV. Each energy had a search for lower electronic states. rev-vdW-DF2's also tested for a magnet, and the other methods have spin only where it found one. Wavenumbers are with the slab held still, so by the reduced mass the stretch of a bond to one of its atoms is too low, by up to about half where that atom is much the lighter. Reactants and products are each at their lowest found, and apart, from runs that aren't among those timed here. Atoms count as bonded within 1.22 times the sum of their covalent radii plus 0.1 Å, and hollows of different stacking aren't told apart.", "search": "The learned potential PET-MAD began 18 scans and 40 guesses with the bonds half made, and refined the lowest, which it also tried at 24 other places. Another learned potential climbed from 32 copies of the lowest tops. DFT tried 3 of the lowest paths, and a lower one may exist. Moves between sites and conformers are taken to be faster than the step. One calculator jumped between all these structures, which is the likely cause of any warning on its trajectory's energy.", "known_errors": ["Against 15 barriers of small molecules on Ru, Rh, Ir and NiAl, derived from measurements (three are those of functionals that match molecular beams, one of them RPBE), the mean absolute error was 0.41 eV (46% of the mean size) in rev-vdW-DF2, 0.50 (55%) in r²SCAN+rVV10, 0.35 (39%) in optB88-vdW and 0.16 (18%) in RPBE. On average rev-vdW-DF2 put the 7 from the gas 0.56 eV (77%) too low, the 5 splittings on the surface 0.29 eV (31%) too low and the 3 recombinations 0.28 eV (22%) too high. In rev-vdW-DF2, 29 differences between them of over 0.2 eV (0.87 on average) were 58% off, and 86% had the right sign. So rev-vdW-DF2 missed our pass mark (0.2 eV and 25%, with differences under 50% off and 85% right in sign). RPBE met it. Trends between faces are barely tested. No measured case had a halogen, a precursor or a large ligand, or was on Mo or a silicide.", "A random 162 steps were searched again on PET-MAD alone, about three times as hard and from another seed. In rev-vdW-DF2 its top was over 0.1 eV lower (about 14% of a typical barrier) in 24, and that much higher in 11. Only 10 of the lower ones were converged saddles that lead to the products, and those were at most 0.5 eV lower.", "As a test of the program alone, VASP made r²SCAN+rVV10 single points on the same structures for 1099 steps of smaller fragments without spin. Its barriers differed from our DFT code's by a mean 0.004 eV (0.6% of their mean size), and by at most 0.03."], "outcome": "The top is a saddle that was converged on DFT's forces, with a negative curvature along its mode. DFT relaxations from its two sides gave the structures before and after it. Those could stop at 0.05 eV/Å, so either may be a shelf and no true minimum.", "top_above_the_reactants_eV": {"rev-vdW-DF2": 0.64, "r²SCAN+rVV10": 0.81, "optB88-vdW": 0.71, "RPBE": 0.72, "range": "0.17 eV, 24% of their mean size (0.17 eV without RPBE)"}, "reaction_energy_eV": {"rev-vdW-DF2": -0.5, "r²SCAN+rVV10": -0.54, "optB88-vdW": -0.46, "RPBE": -0.37, "range": "0.17 eV, 36% of their mean size (0.08 eV without RPBE)", "signs": "agree"}, "rates": {"about": "By transition-state theory, at kT/h over the highest in free energy of the top and the two sides, with no tunnelling, diffusion or count of equivalent paths. Where two fragments meet, a constant is per site, and is to be multiplied by both coverages. The adsorbate's atoms vibrate harmonically on a rigid slab, with imaginary modes and those under 50 cm⁻¹ raised to that, which understates the entropy of what is loosely bound.", "°C": [200, 300, 400], "forward": {"rev-vdW-DF2_zero_point_change_to_the_top_eV": -0.21, "rev-vdW-DF2_prefactor_over_the_top_at_300_°C_per_s": "6.7e+12", "log10_rate_constant_per_s": {"rev-vdW-DF2": [8.2, 9.0, 9.7], "r²SCAN+rVV10": [6.4, 7.6, 8.4], "optB88-vdW": [7.5, 8.4, 9.1], "RPBE": [7.3, 8.3, 9.1], "range": [1.8, 1.4, 1.3], "range_without_RPBE": [1.8, 1.4, 1.3]}}, "backward": {"rev-vdW-DF2_zero_point_change_to_the_top_eV": -0.08, "rev-vdW-DF2_prefactor_over_the_top_at_300_°C_per_s": "2.0e+13", "log10_rate_constant_per_s": {"rev-vdW-DF2": [2.0, 4.0, 5.5], "r²SCAN+rVV10": [-0.3, 2.2, 3.9], "optB88-vdW": [1.6, 3.7, 5.2], "RPBE": [2.4, 4.4, 5.8], "range": [2.7, 2.2, 1.9], "range_without_RPBE": [2.3, 1.8, 1.6]}}}, "in_rev-vdW-DF2": {"apart": {"CH2OH*": "C to 2 Co; O to 1 Co", "HCHO*": "C to 2 Co; H to 1 Co; O to 2 Co", "H*": "H to 3 Co"}, "along_the_path": {"before": {"eV_against_the_top_on_the_structures_mesh": -0.66, "parting_O4–H5_Å": 0.98, "bonded": "C to 2 Co; O to 1 Co"}, "top": {"eV_against_the_top_on_the_structures_mesh": 0.0, "parting_O4–H5_Å": 1.35, "bonded": "C to 3 Co; O to 1 Co; H to 1 Co"}, "after": {"eV_against_the_top_on_the_structures_mesh": -1.08, "parting_O4–H5_Å": 2.87, "bonded": "C to 2 Co; H to 1 Co; O to 2 Co; H to 3 Co"}}, "at_the_top": {"bonds_to_the_slab_Å": {"C1–Co(s)": [2.11, 2.21, 2.22], "O4–Co(s)": [2.01], "H5–Co(s)": [1.76]}, "own_bonds_Å": {"C1–H2": 1.12, "C1–H3": 1.14, "C1–O4": 1.38}, "bader_charge_e": -0.5, "bader_charges_e": {"C1": 0.22, "H2": 0.06, "H3": 0.03, "O4": -0.94, "H5": 0.12}, "work_function_eV": {"clean": 5.21, "with_it": 5.01}, "d_band_centre_of_the_bonded_atoms_when_clean_eV": -1.39, "moment_of_the_cell_μB": {"clean": 106.89, "with_it": 105.83}, "largest_move_of_a_slab_atom_Å": 0.06, "wavenumbers_cm-1": "1319i 130 146 273 308 331 489 674 955 1104 1136 1145 1295 2565 2807", "structure_Å": "C1 0.00 0.00 1.68; H2 0.86 0.53 2.15; H3 0.04 -1.10 1.97; O4 -1.19 0.61 2.04; H5 -2.18 0.06 1.29; Co(s) 0.05 -1.34 0.04; Co(s) -1.22 0.85 0.04; Co(s) 1.27 0.81 0.05"}}, "run_times": ["a search for a fragment's poses with the learned potential PET-MAD (69 atoms): 240 s on 16 vCPUs (Intel Xeon).", "a search for a step's saddles with the learned potential PET-MAD (69 atoms): 741 s on 16 vCPUs (AMD EPYC).", "rev-vdW-DF2 search for a saddle and its ends in our DFT code, with the learned potential PET-MAD choosing the steps, 2 runs (69 atoms): 755 to 1,661 s each on 16 vCPUs (AMD EPYC, Intel Xeon).", "rev-vdW-DF2 relaxation of a slab in our DFT code (64 atoms): 82 s on 16 vCPUs (Intel Xeon).", "rev-vdW-DF2 single point on a slab in our DFT code, with a search for lower electronic states, 3 runs (64 to 69 atoms): 138 to 294 s each on 16 vCPUs (AMD EPYC, Intel Xeon).", "r²SCAN+rVV10 single point on a slab in our DFT code, with a search for lower electronic states, 2 runs (64 to 69 atoms): 241 to 336 s each on 16 vCPUs (AMD EPYC).", "optB88-vdW single point on a slab in our DFT code, with a search for lower electronic states, 2 runs (64 to 69 atoms): 158 to 277 s each on 16 vCPUs (AMD EPYC, Intel Xeon).", "RPBE single point on a slab in our DFT code, with a search for lower electronic states, 2 runs (64 to 69 atoms): 122 to 124 s each on 16 vCPUs (AMD EPYC).", "searches for saddles and their ends with a learned potential, and not DFT (69 atoms): 18 s on one shared H100.", "rev-vdW-DF2 force constants of an adsorbate by finite differences in our DFT code (69 atoms): 679 s on 16 vCPUs (AMD EPYC)."]}